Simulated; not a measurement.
{"formula": "BaGd2O4", "space_group": "Fd-3m", "property": "shifts of the vibrations at Γ with pressure", "method": {"name": "harmonic modes at Γ, from force constants by displacements in r²SCAN, in cells with 2% less and more volume, with the shape and atoms relaxed, in the same magnetic order", "program": "The DFT code, with our own scripts for the modes and their slopes", "known_error": "We haven't tested a magnet's slopes against measurement, but in 14 insulators without moments, half of 62 measured slopes, all under 10 cm⁻¹ per GPa, were met within 0.4."}, "notes": ["A Grüneisen parameter is −d ln ν/d ln V, and a slope is that times the frequency over the bulk modulus, both at zero pressure and 0 K.", "In our tests, two codes' Grüneisen parameters differed by up to 0.15 for lines above 170 cm⁻¹, and mostly by up to 0.4 for those from 90 to 150, and none under 90 was compared. For a line near 90 cm⁻¹ that pressure softens fast, they were −5.9 and −4.4.", "Polar modes are taken at their transverse frequencies.", "The magnetic order lowers the symmetry, and so splits some lines. Their means are given.", "The remaining notes are on the crystal's structure and ground state.", "The gap in r²SCAN is typically 20 to 30% too narrow, by our tests.", "r²SCAN can choose the wrong magnetic order, or give one to a crystal that really has none."], "caution": "The crystal's structure or ground state is in some doubt; see the notes after the results.", "values": {"highest_mode_slope_cm-1_per_GPa": 5.8, "highest_mode_gruneisen_parameter": 1.15, "least_gruneisen_parameter_of_modes_from_50_cm-1": -1.3, "modes": [{"frequency_cm-1": 79, "symmetry": "T2u", "allowed_in": "neither Raman nor infrared", "gruneisen_parameter": -1.3, "slope_cm-1_per_GPa": -0.9, "kinetic_energy_and_motion": "Gd 95%"}, {"frequency_cm-1": 99, "symmetry": "T1u", "allowed_in": "infrared", "gruneisen_parameter": 0.6, "slope_cm-1_per_GPa": 0.6, "kinetic_energy_and_motion": "Ba 55%, Gd 40%"}, {"frequency_cm-1": 109, "symmetry": "T2g", "allowed_in": "Raman", "gruneisen_parameter": 1.0, "slope_cm-1_per_GPa": 1.0, "kinetic_energy_and_motion": "Ba 97%"}, {"frequency_cm-1": 132, "symmetry": "Eu", "allowed_in": "neither Raman nor infrared", "gruneisen_parameter": 1.9, "slope_cm-1_per_GPa": 2.4, "kinetic_energy_and_motion": "Gd 100%"}, {"frequency_cm-1": 178, "symmetry": "T1u", "allowed_in": "infrared", "gruneisen_parameter": 2.45, "slope_cm-1_per_GPa": 4.0, "kinetic_energy_and_motion": "Gd 68%, O 17%"}, {"frequency_cm-1": 237, "symmetry": "T2u", "allowed_in": "neither Raman nor infrared", "gruneisen_parameter": 2.44, "slope_cm-1_per_GPa": 5.4, "kinetic_energy_and_motion": "O 95%; stretches Gd–O"}, {"frequency_cm-1": 238, "symmetry": "A2u", "allowed_in": "neither Raman nor infrared", "gruneisen_parameter": 1.27, "slope_cm-1_per_GPa": 2.8, "kinetic_energy_and_motion": "Gd 100%"}, {"frequency_cm-1": 238, "symmetry": "T1u", "allowed_in": "infrared", "gruneisen_parameter": 1.51, "slope_cm-1_per_GPa": 3.4, "kinetic_energy_and_motion": "O 71%, Gd 26%; stretches Gd–O"}, {"frequency_cm-1": 298, "symmetry": "T1g", "allowed_in": "neither Raman nor infrared", "gruneisen_parameter": 1.85, "slope_cm-1_per_GPa": 5.1, "kinetic_energy_and_motion": "O 100%; stretches Gd–O"}, {"frequency_cm-1": 330, "symmetry": "Eg", "allowed_in": "Raman", "gruneisen_parameter": 1.47, "slope_cm-1_per_GPa": 4.5, "kinetic_energy_and_motion": "O 100%; stretches Gd–O"}, {"frequency_cm-1": 346, "symmetry": "Eu", "allowed_in": "neither Raman nor infrared", "gruneisen_parameter": 0.97, "slope_cm-1_per_GPa": 3.1, "kinetic_energy_and_motion": "O 100%; stretches Gd–O"}, {"frequency_cm-1": 366, "symmetry": "T1u", "allowed_in": "infrared", "gruneisen_parameter": 1.72, "slope_cm-1_per_GPa": 5.8, "kinetic_energy_and_motion": "O 95%"}, {"frequency_cm-1": 368, "symmetry": "T2g", "allowed_in": "Raman", "gruneisen_parameter": 1.85, "slope_cm-1_per_GPa": 6.3, "kinetic_energy_and_motion": "O 97%"}, {"frequency_cm-1": 482, "symmetry": "A2u", "allowed_in": "neither Raman nor infrared", "gruneisen_parameter": 1.25, "slope_cm-1_per_GPa": 5.6, "kinetic_energy_and_motion": "O 100%"}, {"frequency_cm-1": 486, "symmetry": "T2g", "allowed_in": "Raman", "gruneisen_parameter": 0.95, "slope_cm-1_per_GPa": 4.3, "kinetic_energy_and_motion": "O 100%; stretches Gd–O"}, {"frequency_cm-1": 545, "symmetry": "A1g", "allowed_in": "Raman", "gruneisen_parameter": 1.15, "slope_cm-1_per_GPa": 5.8, "kinetic_energy_and_motion": "O 100%"}], "bulk_modulus_GPa": 107}, "structure": {"origin_choice": 2, "cell": {"a": 10.088}, "sites": [["Ba", "8a", 0.125, 0.125, 0.125], ["Gd", "16d", 0.5, 0.5, 0.5], ["O", "32e", 0.2698, 0.2698, 0.2698]], "relaxed_in": "r²SCAN", "starting_structure": "a calculated one from the Open Quantum Materials Database"}, "ground_state": {"method": "r²SCAN", "program": "dft", "energy_above_hull_meV_per_atom": 28, "magnetic_order": "antiferromagnetic"}, "notes_on_the_results": {"notes": ["A separate calculation of its harmonic spectrum, by frozen waves, found no imaginary mode at its own wavevectors.", "The remaining notes are on the crystal's structure and ground state.", "The crystal lies 28 meV per atom above another structure of this formula, one from the Materials Project in space group Pnma."]}, "run_times": {"this_property": ["r²SCAN relaxation in a fixed cell, 7 runs (14 atoms, 6×6×6 k-mesh, spin-polarised): from 18 s (1 step) to 32 s (3 steps) on 16 vCPUs (AMD EPYC), summing to 3.0 min.", "r²SCAN finite-difference Γ-point phonons with their ground state, 3 runs (14 atoms, 75 k-points, spin-polarised): 4.3 to 6.2 min each on 16 vCPUs (Intel Xeon), summing to 16 min.", "Together these used 4.9 vCPU-hours."]}}